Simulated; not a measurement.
{"formula": "Cu2HgSiTe3Se", "space_group": "Cm", "property": "Pockels effect", "method": {"name": "r²SCAN perturbation theory for χ⁽²⁾, the Raman tensors and the Born charges, and r²SCAN+rVV10 finite displacements for the vibrations at Γ, in a clamped cell at 0 K and at low optical frequency", "program": "The DFT code, with our own scripts for combining those by Veithen, Gonze and Ghosez's formula", "known_error": "The error of these figures isn't known, since our tests against measurement counted no such run."}, "notes": ["Copper's filled 3d levels lie too high in r²SCAN, which often makes the gap far too narrow, so the electrons' response may be several times too large.", "The remaining notes are on the crystal's structure and ground state.", "r²SCAN+rVV10 puts Cu's and Ag's filled d levels too high, so such a compound's gap is typically 0.6 to 1.1 eV too narrow, and can close.", "With spin–orbit coupling a gap in r²SCAN+rVV10 is usually too narrow, so it needn't be nearer the real one than the gap without."], "caution": "Some of these results are doubtful; see the notes after them.", "values": {"largest_r_pm_per_V": null, "largest_n3r_pm_per_V": null, "largest_n3r_over_the_permittivity_along_the_field_pm_per_V": null}, "structure": {"cell": {"a": 8.51, "b": 8.543, "c": 7.121, "beta": 126.05}, "sites": [["Cu", "4b", 0, 0.2365, 0], ["Hg", "2a", 0.5011, 0, 0.4891], ["Si", "2a", 0.0069, 0, 0.4757], ["Te", "2a", 0.6368, 0, 0.2091], ["Te", "4b", 0.1328, 0.2275, 0.7585], ["Se", "2a", 0.0989, 0, 0.2275]], "relaxed_in": "r²SCAN+rVV10", "starting_structure": "a calculated one from the Open Quantum Materials Database"}, "ground_state": {"method": "r²SCAN+rVV10", "program": "dft", "energy_above_hull_meV_per_atom": 23, "magnetic_order": "none"}, "notes_on_the_results": {"notes": ["This run failed a check, so its figures are only in these notes, as calculated, and aren't given as values. In r²SCAN+rVV10 the gap is only 0.14 eV, under our limit of 0.3 eV, below which a response of third order may be far off. In r²SCAN+rVV10 the least direct gap is only 0.26 eV, under our limit of 0.7 eV, below which a response of third order depends strongly on the gap, and may not be converged. In r²SCAN+rVV10 the least direct gap is only 0.26 eV, under our limit of 0.3 eV, below which the response to a field may not be converged.", "The electrons' response keeps r²SCAN's own gap, which is about 0.2 eV on its k-mesh, though a mesh can miss the band edges. The cell is clamped, as above its acoustic resonances, so the part that a piezoelectric strain adds is left out.", "r in pm/V, with its electrons' and its ions' parts in brackets, and x along a, y along b and z normal to both: r₄₂ = −11.5 (−10.7, −0.79), r₁₃ = +10.7 (+8.12, +2.59), r₅₁ = +9.72 (+7.96, +1.76), r₂₃ = −8.11 (−9.60, +1.49), r₁₁ = +7.08 (+2.51, +4.57), r₃₁ = +6.38 (+3.88, +2.50), and the other independent entries are smaller.", "The largest coefficient for any polarisation of the light and direction of the field is 20.9 pm/V, for light polarised at θ = 51° from z and φ = 0° from x, and a field at θ = 51° from z and φ = 0° from x. The clamped permittivity along that field is 17.5.", "Of that coefficient, taken as positive, the electrons give +14.7 pm/V and the ions +6.20. The ions' largest parts come from the vibrations at 30 cm⁻¹ (+4.93 pm/V, with its kinetic energy 53% on Hg, 29% on Te and 16% on Cu), 51 cm⁻¹ (+1.07 pm/V, with 58% on Hg and 26% on Te) and 163 cm⁻¹ (+0.93 pm/V, with 51% on Te, 31% on Se and 16% on Cu).", "The electrons' refractive index n at low frequency is 3.513 for light polarised at θ = 60° from z and φ = 180° from x; 3.594 at θ = 30° from z and φ = 0° from x; 3.778 along b (x lies along a, and z is normal to a and b). A field E changes the refractive index n by −n³rE/2.", "The product n³r reaches 961 pm/V, for about the same light and field as r.", "The ratio of n³r to the clamped permittivity along the field reaches 56.3 pm/V, for light polarised at θ = 51° from z and φ = 0° from x, and a field at θ = 38° from z and φ = 0° from x. There n is 3.583, the clamped permittivity is 16.6, and r is 20.3 pm/V, of which the electrons give +14.5 pm/V and the ions +5.82. The ions' largest parts come from the vibrations at 30 cm⁻¹ (+4.17 pm/V, with its kinetic energy 53% on Hg, 29% on Te and 16% on Cu) and 51 cm⁻¹ (+1.36 pm/V, with 58% on Hg and 26% on Te).", "Spin–orbit coupling, which this response leaves out, closes the crystal's calculated gap, and if it closes the real one these values don't hold."]}, "run_times": {"this_property": ["r²SCAN DFPT Raman tensors and χ⁽²⁾ with their ground state (8 atoms, 4×4×4 k-mesh, 968-point k-mesh for the density and further k-points of its own for the field's response): 26 min on 16 vCPUs (AMD EPYC).", "r²SCAN+rVV10 finite-difference Γ-point phonons with their ground state (8 atoms, 200 k-points): 5.0 min on 16 vCPUs (AMD EPYC).", "r²SCAN DFPT permittivity and Born charges with their ground state (8 atoms, 200 k-points, further k-points of its own for the field's response): 10 s on one H100 GPU.", "Together these used 8.2 vCPU-hours and 10 s of an H100."]}}